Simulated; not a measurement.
{"formula": "Sc3AgGa3", "space_group": "C2/m", "property": "relaxed structure and formation energy", "method": {"name": "r²SCAN", "program": "dft", "known_error": "On alloys and other crystals with few anions or none in our tests, it missed measured formation enthalpies by 0.05 eV per atom and volumes by 1.5% on average. Its competing phases and elements may have used any of our builds. Put on one zero, their energies agreed within 0.13 meV per atom in nine of ten, but about one magnetic run in fifty ended in another state."}, "notes": ["A learned potential took the relaxation's first steps, and DFT finished it. No distortion of lower symmetry was looked for, except any that an order of spins or orbitals brings, so the crystal may be unstable against one.", "The hull is built from a list of measured and predicted phases of these elements, in the same method. Most of those were relaxed by a learned potential and then loosely by DFT, which in a few left the potential's cell as it was.", "In our tests the cohesive energies of 22 transition metals missed by 0.4 eV per atom on average, and a compound carries its elements' errors in proportion.", "The states at the Fermi level are averaged over about 0.1 eV.", "A label such as Sc1 counts that element's sites, in the structure's order.", "The formation energy is relative to hcp Sc (ferromagnetic in r²SCAN, unlike the real metal; the moments lower that metal by about 40 meV per Sc atom), fcc Ag and α-Ga.", "Our list of phases has no other structure of this formula, so none was compared."], "caution": "Some of these results are doubtful; see the notes after them.", "structure": {"cell": {"a": 10.271, "b": 4.203, "c": 13.344, "beta": 109.17}, "sites": [["Sc", "4i", 0.0274, 0, 0.378], ["Sc", "4i", 0.1037, 0, 0.924], ["Sc", "4i", 0.2282, 0, 0.2205], ["Ag", "4i", 0.2625, 0, 0.6054], ["Ga", "4i", 0.3774, 0, 0.4469], ["Ga", "4i", 0.3863, 0, 0.9257], ["Ga", "4i", 0.486, 0, 0.7727]], "relaxed_in": "r²SCAN", "before_relaxation": {"source": "a calculated one from the Alexandria database", "space_group": "C2/m", "cell": {"a": 10.345, "b": 4.237, "c": 13.335, "beta": 108.94}, "sites": [["Sc", "4i", 0.0263, 0, 0.3776], ["Sc", "4i", 0.1044, 0, 0.9241], ["Sc", "4i", 0.2268, 0, 0.2191], ["Ag", "4i", 0.2632, 0, 0.6061], ["Ga", "4i", 0.3777, 0, 0.4456], ["Ga", "4i", 0.3848, 0, 0.9263], ["Ga", "4i", 0.4881, 0, 0.7728]]}}, "values": {"formation_energy_eV_per_atom": -0.569, "energy_above_hull_meV_per_atom": 28, "cohesive_energy_eV_per_atom": 3.92, "band_gap_eV": 0.0, "states_at_fermi_level_per_eV_per_atom": 0.66, "unenhanced_sommerfeld_coefficient_mJ_per_K2_per_mol_of_atoms": 1.56, "density_g_per_cm3": 5.52, "volume_Å3_per_atom": 19.43, "magnetic_order": "ferromagnetic", "kind_of_order_is_decided_in_this_method": false, "net_moment_μB_per_formula_unit": 0.23, "dimensions_of_bonding": 3, "is_polar": false, "nearest_neighbours_Å": {"Ga–Ga": 2.45, "Ag–Ga": 2.51, "Sc–Ga": 2.85}, "neighbours": {"Sc1": "7 Ga at 2.88 to 3.41 Å, 4 Ag (2 at 2.97, 1 at 3.06 and 1 at 3.20 Å) and 2 Sc at 3.39 and 3.48 Å", "Sc2": "7 Ga at 2.88 to 3.07 Å and 8 Sc at 3.32 to 3.81 Å", "Sc3": "6 Ga at 2.85 to 3.06 Å, 2 Ag at 3.11 Å and 7 Sc at 3.32 to 3.75 Å", "Ag": "4 Ga (2 at 2.51, 1 at 2.62 and 1 at 2.74 Å) and 6 Sc at 2.97 to 3.20 Å", "Ga1": "1 Ga at 2.45 Å, 3 Ag (2 at 2.51 and 1 at 2.74 Å) and 5 Sc (1 at 2.90, 2 at 2.93 and 2 at 3.05 Å)", "Ga2": "2 Ga at 2.52 and 2.57 Å (97° apart) and 7 Sc at 2.85 to 3.07 Å", "Ga3": "1 Ga at 2.57 Å, 1 Ag at 2.62 Å and 7 Sc at 2.88 to 3.06 Å"}, "shortest_distances_of_other_pairs_Å": {"Ag–Ag": 3.45}, "lowest_mixture_of_other_formulas": [{"formula": "Sc2AgGa2", "space_group": "P4/mbm", "share_of_atoms": 0.714, "formation_energy_eV_per_atom": -0.562, "structure_is_from": "OQMD"}, {"formula": "ScGa", "space_group": "Cmcm", "share_of_atoms": 0.286, "formation_energy_eV_per_atom": -0.683, "structure_is_from": "the Materials Project"}], "energy_above_that_mixture_meV_per_atom": 28}, "notes_on_the_results": {"notes": ["The magnetic order is undecided, since the lowest states are too close to rank with confidence. DFT often gives a metal weak moments that the real one lacks, so this one's may not be real."]}, "run_times": {"relaxation_and_ground_state": ["The learned potential PET-MAD, first guess at the structure, which DFT may not use (14 atoms): 11 s on 4 vCPUs (AMD EPYC).", "r²SCAN single point, 2 runs (14 atoms): 20 s (144 k-points, light settings) and 36 s (36 k-points, spin-polarised) on 4 vCPUs (AMD EPYC).", "r²SCAN single point, 10 runs (14 atoms): from 14 s (144 k-points, spin-polarised, light settings) to 57 s (400 k-points, spin-polarised) on 16 vCPUs (AMD EPYC), summing to 3.7 min.", "r²SCAN relaxation (14 atoms, 144 k-points, spin-polarised, 5 steps): 49 s on 16 vCPUs (AMD EPYC).", "r²SCAN single point with band energies (14 atoms, 400 k-points, bands at 236 k-points, spin-polarised): 85 s on 16 vCPUs (AMD EPYC).", "Together these used 1.7 vCPU-hours."]}}